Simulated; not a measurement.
{"formula": "CaAsO2I", "space_group": "P2_1/m", "property": "relaxed structure and formation energy", "method": {"name": "r²SCAN", "program": "dft", "known_error": "On oxides and halides in our tests, it missed measured formation enthalpies by 0.07 eV per atom and volumes by 1% on average. Its competing phases and elements may have used any of our builds. Put on one zero, their energies agreed within 0.13 meV per atom in nine of ten, but about one magnetic run in fifty ended in another state."}, "notes": ["A learned potential took the relaxation's first steps, and DFT finished it. No distortion of lower symmetry was looked for, except any that an order of spins or orbitals brings, so the crystal may be unstable against one.", "The values with spin–orbit coupling rest on a further run, with no atom moved. All the others leave it out.", "The hull is built from a list of measured and predicted phases of these elements, in the same method. Most of those were relaxed by a learned potential and then loosely by DFT, which in a few left the potential's cell as it was.", "A label such as O1 counts that element's sites, in the structure's order.", "Our list of phases has no other structure of this formula, so none was compared.", "The gap in r²SCAN is typically 20 to 30% too narrow, by our tests.", "With spin–orbit coupling a gap in r²SCAN is usually too narrow, so it needn't be nearer the real one than the gap without."], "structure": {"cell": {"a": 7.123, "b": 4.112, "c": 7.24, "beta": 104.13}, "sites": [["Ca", "2e", 0.0766, 0.25, 0.3268], ["As", "2e", 0.5927, 0.25, 0.38], ["O", "2e", 0.4251, 0.25, 0.5401], ["O", "2e", 0.8341, 0.25, 0.5214], ["I", "2e", 0.2225, 0.25, 0.938]], "relaxed_in": "r²SCAN", "before_relaxation": {"source": "a calculated one from the Alexandria database", "space_group": "P2_1/m", "cell": {"a": 7.237, "b": 4.137, "c": 7.27, "beta": 104.26}, "sites": [["Ca", "2e", 0.0757, 0.25, 0.3271], ["As", "2e", 0.5937, 0.25, 0.3785], ["O", "2e", 0.4234, 0.25, 0.5397], ["O", "2e", 0.8374, 0.25, 0.5214], ["I", "2e", 0.2228, 0.25, 0.9412]]}}, "values": {"formation_energy_eV_per_atom": -1.893, "energy_above_hull_meV_per_atom": 37, "cohesive_energy_eV_per_atom": 4.27, "band_gap_eV": 3.23, "gap_is_direct": false, "least_direct_gap_eV": 3.64, "density_g_per_cm3": 4.42, "volume_Å3_per_atom": 20.57, "magnetic_order": "none", "formation_energy_with_spin_orbit_eV_per_atom": -1.887, "band_gap_with_spin_orbit_eV": 2.93, "least_direct_gap_with_spin_orbit_eV": 3.54, "dimensions_of_bonding": 3, "is_polar": false, "nearest_neighbours_Å": {"As–O": 1.77, "Ca–O": 2.34, "Ca–I": 3.23}, "neighbours": {"Ca": "4 O (2 at 2.34, 1 at 2.48 and 1 at 2.58 Å) and 3 I at 3.23 Å", "As": "4 O (1 at 1.77, 1 at 1.86 and 2 at 2.15 Å, the nearest two 109° apart)", "O1": "3 As (1 at 1.86 and 2 at 2.15 Å) and 1 Ca at 2.58 Å", "O2": "1 As at 1.77 Å and 3 Ca (2 at 2.34 and 1 at 2.48 Å)", "I": "3 Ca at 3.23 Å"}, "shortest_distances_of_other_pairs_Å": {"Ca–As": 3.44, "Ca–Ca": 3.61}, "lowest_mixture_of_other_formulas": [{"formula": "Ca3(AsO4)2", "space_group": "R3", "share_of_atoms": 0.65, "formation_energy_eV_per_atom": -2.496, "structure_is_from": "the Materials Project"}, {"formula": "CaI2", "space_group": "P-3m1", "share_of_atoms": 0.15, "formation_energy_eV_per_atom": -1.866, "structure_is_from": "the Materials Project"}, {"formula": "AsI3", "space_group": "R-3", "share_of_atoms": 0.133, "formation_energy_eV_per_atom": -0.209, "structure_is_from": "the Materials Project"}, {"formula": "As", "share_of_atoms": 0.067}], "energy_above_that_mixture_meV_per_atom": 37}, "notes_on_the_results": {"notes": ["Through its 4 O and 3 I, Ca shares edges with 6 Ca and 2 As, and corners with 2 As. Through its 4 O, As shares edges with 2 Ca and 2 As, and corners with 2 Ca and 2 As (As–O–As 146°).", "The formation energy is relative to fcc Ca, black As (not its usual form), O₂ molecules and solid I₂.", "No moments survive from a start with parallel spins.", "The band gap is indirect, from Γ to a point near k = (0.24, 0.36, 0.09). The least direct gap lies at a point near k = (0.34, 0.34, 0.12). Here k is in the reciprocal axes of the conventional cell."]}, "run_times": {"relaxation_and_ground_state": ["The learned potential PET-MAD, first guess at the structure, which DFT may not use (10 atoms): 11 s on 4 vCPUs (Intel Xeon).", "r²SCAN single point, 3 runs (10 atoms): from 11 s (32 k-points) to 32 s (180 k-points) on 4 vCPUs (Intel Xeon), summing to 65 s.", "r²SCAN relaxation (10 atoms, 50 k-points, 5 steps): 17 s on 4 vCPUs (Intel Xeon).", "r²SCAN single point with band energies (10 atoms, 50 k-points, bands at 114 k-points): 5 s on 16 vCPUs (AMD EPYC).", "r²SCAN single point with band energies, 2 runs (10 atoms, 50 k-points): 20 s (bands at 28 k-points) and 20 s (bands at 30 k-points) on 4 vCPUs (Intel Xeon).", "r²SCAN+SOC single point with band energies, 2 runs (10 atoms, 32 k-points): 7 s (bands at 16 k-points) and 32 s (with a search for the band edges over many further k-points) on 16 vCPUs.", "Together these used 21 vCPU-minutes."]}}